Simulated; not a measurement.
{"formula": "LaBiAl2O6", "space_group": "Imm2", "property": "surface energy and band edges", "of": {"face": "(1 0 1)", "terminations": ["LaO2, with Bi at 0.25 Å beneath it as cut", "Al2O3, with O at 0.15 Å beneath it as cut"]}, "method": {"name": "r²SCAN on a slab", "program": "dft"}, "notes": ["The slab's two sides differ, so its energy and stress are their means, and any pair of numbers is in the order of the terminations.", "The slab is bare and stoichiometric. A learned potential (PET-OMat) chose its cut.", "The values leave out spin–orbit coupling.", "The remaining notes are on the crystal's structure and ground state.", "With spin–orbit coupling a gap in r²SCAN is usually too narrow, so it needn't be nearer the real one than the gap without."], "caution": "Some of these results are doubtful; see the notes after them.", "structure": {"cell": {"a": 5.377, "b": 7.542, "c": 5.423}, "sites": [["La", "2a", 0, 0, 0], ["Bi", "2b", 0, 0.5, 0.0525], ["Al", "4d", 0, 0.2464, 0.4907], ["O", "2a", 0, 0, 0.4446], ["O", "2b", 0, 0.5, 0.4931], ["O", "8e", 0.2455, 0.273, 0.2273]], "relaxed_in": "r²SCAN", "starting_structure": "a calculated one, made by putting other elements into a structure from the Materials Project or the Crystallography Open Database and relaxing it with the learned potential PET-OMat", "slab": {"atoms": 50, "thickness_A": 19.1, "surface_cell": {"a": 5.37, "b": 5.37, "gamma": 90.7}}}, "values": {"mean_surface_energy_J_per_m2": null, "ionisation_energy_eV": null, "electron_affinity_eV": null}, "ground_state": {"method": "r²SCAN", "program": "dft", "energy_above_hull_meV_per_atom": 34, "magnetic_order": "none"}, "notes_on_the_results": {"notes": ["Those differ slightly, which adds to the error of any difference between the runs, and can by itself fail a check.", "As cut, the slab has an electric field inside, from a polar cut or from charge that passes between its sides, and it wasn't relaxed. Another termination of this face needn't have one. Such a field tilts a slab's levels, and makes its energy depend on its thickness. So its figures are unreliable, and none is given as a value.", "The cut breaks 13.9 La–O (2.64 to 3.01 Å) and 6.9 Al–O (1.88 Å) bonds per nm², besides 13.9 Bi–O (2.75 to 3.04 Å) contacts, for the two new faces together.", "The remaining notes are on the crystal's structure and ground state.", "The crystal's relaxation began in space group Cm with 10 atoms in the primitive cell, and ended within 0.03 Å of the higher symmetry of space group Imm2.", "Without spin–orbit coupling, a wide gap in r²SCAN of an oxide of Bi is typically within about 10% of the measured edge of absorption."], "on_the_method": {"known_error": "None applies, since it gives no value."}}, "run_times": {"this_property": ["The learned potential PET-OMat, first guess at the structure, which DFT may not use (10 atoms): 8 s on 4 vCPUs (Intel Xeon).", "The learned potential PET-OMat, screening and relaxations of candidate slabs, 5 runs (at most 128 atoms): from 1.7 min (1 face) to 8.6 min (12 faces) on 16 vCPUs, summing to 18 min.", "r²SCAN single point, 2 runs (50 atoms, cell with vacuum): 37 s (16 k-points) and 2.6 min (121 k-points) on 16 vCPUs (AMD EPYC).", "r²SCAN single point, 5 runs: from 8 s to 19 s (both of those: 10 atoms, 132 k-points) on 4 vCPUs, summing to 67 s.", "r²SCAN single point, 19 runs: from 11 s (20 atoms, 88 k-points) to 3.9 min (80 atoms, 60 k-points, cell with vacuum) on 16 vCPUs, summing to 22 min.", "r²SCAN relaxation in a fixed cell, 6 runs (cell with vacuum): from 31 s (60 atoms, 6 k-points, 9 steps) to 2.3 min (160 atoms, 3 k-points, 10 steps) on 16 vCPUs, summing to 8.4 min.", "r²SCAN single point with band energies, 3 runs (bands at 22 k-points, cell with vacuum): from 2.0 min (100 atoms, 12 k-points) to 5.6 min (160 atoms, 8 k-points) on 16 vCPUs (AMD EPYC), summing to 13 min.", "r²SCAN single point with band energies, 2 runs (10 atoms, bands at 1 k-point): 6 s (48 k-points) and 6 s (4×4×4 k-mesh) on 4 vCPUs (AMD EPYC).", "HSE06 single point with band energies (10 atoms, 48 k-points, bands at 5 k-points): 9 s on 16 vCPUs (AMD EPYC).", "HSE06 single point, 2 runs (cell with vacuum): 1.7 min (60 atoms, 6 k-points) and 2.7 min (100 atoms, 3 k-points) on 16 vCPUs.", "Together these used 18 vCPU-hours.", "These runs were for 7 cuts of its faces together."]}}